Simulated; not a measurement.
{"property": "migration barrier of a dopant or an impurity", "host": "Ta", "host_structure": "bcc", "guest": "V", "defect": "V on a site of Ta, paired with a vacancy of Ta", "definition": "The highest point of the lowest path that was found on which the guest can travel without end in at least one direction, counted from the defect's lowest form (a form is a relaxed local minimum). As for diffusion in equilibrium, the path needn't pass through that form, though a guest that starts there has to get out of it first. Only paths on which the vacancy stays within 4.7 Å of the guest's site count, so the path has any way that the vacancy needs round the guest as well as their exchange. It leaves out the energy to form the vacancy.", "method": "Plane-wave PAW DFT in our DFT code, on the host's r²SCAN lattice, with the supercell fixed and all atoms free. Forms were relaxed from many starts and joined by climbing-image elastic bands, in r²SCAN at 420 eV, in 128 sites with 2×2×2 k-points. In all it took 9 relaxations and 10 bands in r²SCAN. r²SCAN's barrier is from single points on the deciding structures, at 520 eV with 4×4×4 k-points. The moments were free, from one start in which none was reversed. There is no zero-point, thermal, spin–orbit or added dispersion term.", "known_errors": "r²SCAN missed 10 measured activation energies of solutes in Cu and Al by 0.23 eV on average (at worst 0.56 too low). No other host was checked. The search can miss a lower form or path. A second one, with other random starts and twice the effort, moved 3 of 97 barriers by over 0.1 eV. VASP, on the same structures, came within 0.02 eV of 18 r²SCAN barriers of closed-shell defects in hosts with a gap, on average, and 0.11 at worst.", "migration_barrier_eV": {"r2SCAN": 1.04}, "r2SCAN_barrier_is_for_travel": "in all three dimensions", "highest_hop_in_which_the_guest_moves": {"top_over_the_lowest_form_eV": {"r2SCAN": 1.04}, "top_over_its_own_lower_end_in_r2SCAN_as_relaxed_eV": 0.76}, "diffusion_by_thermal_vacancies": {"about": "The activation energy is the formation energy, less the binding (positive if they attract), plus the migration barrier, all in r²SCAN.", "r2SCAN_vacancy_formation_eV": 3.05, "r2SCAN_binding_of_the_lowest_pair_eV": 0.18, "r2SCAN_activation_energy_eV": 3.9}, "directions": {"about": "These are r²SCAN's as relaxed, and those by extent count from form A. Directions and planes are in the conventional cell, and stand for their equivalents, which together may span more dimensions than one path does. All but the lowest had a lighter search, and so are upper bounds.", "r2SCAN_barriers_by_extent_of_travel_eV": {"in all three dimensions": 1.03}}, "path": {"about": "Structures and energies here are r²SCAN's as relaxed, before the final single points, and energies count from form A. A letter stands for all of a form's copies by symmetry, and a hop may be taken either way. Up to five of the lowest forms are listed, with those on the path. Other atoms than those named may lie well off their sites.", "forms": {"A": {"r2SCAN_energy_eV": 0.0, "is": "V on a site of Ta, with a site of Ta empty 3.3 Å from its own. Nearest to the guest are 8 Ta at 2.76 to 2.84 Å and 5 Ta at 3.19 to 3.28 Å."}, "B": {"r2SCAN_energy_eV": 0.22, "is": "V on a site of Ta, with a site of Ta empty 4.7 Å from its own. Nearest to the guest are 8 Ta at 2.81 to 2.86 Å and 6 Ta at 3.28 to 3.33 Å."}, "C": {"r2SCAN_energy_eV": 0.26, "is": "V on a site of Ta, with a site of Ta empty 2.9 Å from its own. Nearest to the guest are 7 Ta at 2.81 to 2.86 Å and 6 Ta at 3.20 to 3.33 Å."}}, "hops": [{"hop": 1, "between": ["C", "A"], "largest_moves": "Ta by 2.5 Å", "r2SCAN_energies_along_it_eV": [0.26, 0.42, 0.72, 0.89, 0.64, 0.18, 0.0]}, {"hop": 2, "between": ["C", "C"], "largest_moves": "V by 2.8 Å", "r2SCAN_energies_along_it_eV": [0.26, 0.45, 0.91, 1.03, 0.96, 0.73, 0.45, 0.26], "is_the_highest": true, "its_moments_or_occupations_change_on_the_way": true}], "a_sequence_of_hops_that_repeats": [1, 2, 1], "at_the_highest_saddle": "Nearest to the guest are 6 Ta at 2.76 Å and at least 6 Ta at 3.44 Å."}, "r2SCAN_as_relaxed_by_sites_in_the_supercell_eV": {"128": 1.02}, "structures": {"about": "The cells are the host's r²SCAN ones. The atoms are those within 4.5 Å of the guest, in Å from it, as r²SCAN relaxed them. The saddle needn't lie beside the lowest form.", "space_group": "Im-3m (229)", "conventional_cell_ang": [[3.305, 0.0, 0.0], [0.0, 3.305, 0.0], [0.0, 0.0, 3.305]], "supercell_ang": [[0.0, 13.219, 0.0], [13.219, 0.0, 0.0], [0.0, 0.0, -13.219]], "lowest_form": ["V 0.00 0.00 0.00", "Ta -1.50 1.64 1.64", "Ta -1.50 -1.64 1.64", "Ta -1.50 1.64 -1.64", "Ta -1.50 -1.64 -1.64", "Ta 1.84 1.53 1.53", "Ta 1.84 -1.53 1.53", "Ta 1.84 -1.53 -1.53", "Ta 1.84 1.53 -1.53", "Ta -3.19 0.00 0.00", "Ta 0.14 0.00 3.28", "Ta 0.14 3.28 0.00", "Ta 0.14 -3.28 0.00", "Ta 0.14 0.00 -3.28"], "highest_saddle": ["V 0.00 0.00 0.00", "Ta 2.52 -0.79 0.79", "Ta 0.79 0.79 2.52", "Ta 0.79 -2.52 -0.79", "Ta -0.79 2.52 0.79", "Ta -2.52 0.79 -0.79", "Ta -0.79 -0.79 -2.52", "Ta 0.73 -2.37 2.37", "Ta -2.37 0.74 2.37", "Ta -2.38 -2.37 -0.74", "Ta 2.37 2.38 0.73", "Ta 2.37 -0.73 -2.38", "Ta -0.73 2.38 -2.38", "Ta -2.40 -2.40 2.40", "Ta 2.40 2.40 -2.40", "Ta -0.82 -0.82 4.21", "Ta -0.82 -4.21 0.82", "Ta -4.21 -0.82 0.82", "Ta 4.21 0.82 -0.82", "Ta 0.82 4.21 -0.82", "Ta 0.82 0.82 -4.21"]}, "warnings_in_any_run_including_those_set_aside": {"cutoff_below_recommended": "The cutoff of 420 eV is below the recommended 500 eV.", "neb_electronic_states": "The barrier may be based on energies from two different electronic states."}, "run_times": ["a stretch of the search, which is many r²SCAN relaxations and elastic bands, in our DFT code, 2 runs (127 atoms): 7,115 to 7,496 s each on 32 vCPUs (AMD EPYC, Intel Xeon).", "r²SCAN single point, at the higher cutoff and on the finer mesh, in our DFT code, 10 runs (127 atoms): 566 to 1,058 s each on 32 vCPUs (AMD EPYC, Intel Xeon).", "r²SCAN relaxation and single point of a cell without the pair, in our DFT code, 2 runs (127 to 128 atoms): 562 to 767 s each on 16 vCPUs (AMD EPYC).", "r²SCAN relaxation and single point of a cell without the pair, in our DFT code, 2 runs (128 atoms): 723 to 1,254 s each on 32 vCPUs (AMD EPYC, Intel Xeon)."]}